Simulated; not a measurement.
{"formula": "Bi2Se2S", "space_group": "Pnma", "property": "point defect", "of": {"defect": "Pb on Bi's site", "site": ["Bi", "4c", 0.0131, 0.25, 0.1656]}, "method": {"name": "DD-RSH-CAM supercell at one k-point, with the atoms held where r²SCAN+rVV10 left them after a search in PBEsol, and corrected for its size", "program": "VASP 6.6.1, with our DFT code for the band gap and the permittivities, and pydefect 0.10.1 for the correction", "known_error": "Four deep acceptors' levels were 0.4 to 1.2 eV deeper than measured."}, "notes": ["Charges from +3 to −1 were calculated, in a supercell of 60 atoms whose images lie 11.4 Å apart. There, at one mean-value k-point, away from Γ, VASP relaxed 17 defect structures with PBEsol, and then, with r²SCAN+rVV10, the best at each charge that the defect held. A relaxation stops, often at its first step in the second functional, once it is predicted to gain under 4 meV more in the first or 8 meV in the second, and that gain is counted. One that runs out of steps may have up to 50 meV left. The size correction (after Kumagai and Oba) uses a static permittivity of 21 to 110 by axis. Of two sites it is on the one that is lowest at a charge of −1, by 0.08 eV in PBEsol. Its other charges were started only there, and on another site its levels may differ.", "This Pb has no valence electron left to give once the defect's charge is +1, so at +3 the further holes are on the host's atoms. Only the nearest neighbours are listed, so longer bonds may be left out.", "The remaining notes are on the crystal's structure and ground state.", "Without spin–orbit coupling, the gap in r²SCAN+rVV10 of a compound of Pb, Bi or Po can be far wider than the real one, as it is in PbTe and Bi₂Te₃.", "With spin–orbit coupling a gap in r²SCAN+rVV10 is usually too narrow, so it needn't be nearer the real one than the gap without."], "caution": "Some of these results are doubtful; see the notes after them.", "structure": {"cell": {"a": 11.651, "b": 4.084, "c": 11.366}, "sites": [["Bi", "4c", 0.0131, 0.25, 0.1656], ["Bi", "4c", 0.3387, 0.25, 0.9627], ["Se", "4c", 0.0526, 0.25, 0.6337], ["Se", "4c", 0.2217, 0.25, 0.2994], ["S", "4c", 0.3815, 0.25, 0.5546]], "relaxed_in": "r²SCAN+rVV10", "starting_structure": "a calculated one from the Materials Project"}, "values": {"host_band_gap_eV": 1.47, "stable_charges": null, "transition_levels": [{"charges": "+3/+1", "above_valence_band_eV": null, "below_conduction_band_eV": null}, {"charges": "+1/-1", "above_valence_band_eV": 0.42, "below_conduction_band_eV": 1.05}]}, "ground_state": {"method": "r²SCAN+rVV10", "program": "our DFT code", "energy_above_hull_meV_per_atom": 9, "magnetic_order": "none"}, "notes_on_the_results": {"notes": ["VASP then ran DD-RSH-CAM on five of the defect's structures and on the perfect cell, with the atoms held. Those are the states that were stable in r²SCAN or might become so, and the hybrid hasn't tested any other charge. The valence-band top is the perfect cell's highest level, moved by r²SCAN's step from its k-point to the true top, and the gap of 1.5 eV is DD-RSH-CAM's by our DFT code. These values leave out spin–orbit coupling, which narrows the ground state's gap by 0.47 eV. DD-RSH-CAM's share of exact exchange falls from 100% at short range to 7% at long range, which is the inverse of the crystal's electronic permittivity, and is half way between at 0.4 Å.", "A carrier is widely spread in the hybrid. In so small a cell its exchange with itself and the size correction then make its level too deep, so that isn't settled.", "As the Fermi level rises through the gap, the defect's charge seems to go from +3 to +1, then −1. (+3/+1) isn't settled, and came out 0.27 eV above the valence-band top and 1.20 eV below the conduction-band bottom. It takes more than one electron at once (negative U), and there the charge +2 lies 0.11 eV higher. (+1/−1) lies 0.42 eV above the valence-band top and 1.05 eV below the conduction-band bottom. It takes more than one electron at once (negative U), and there the charge 0 lies 0.25 eV higher.", "Counting from the valence-band top, the study from r²SCAN+rVV10's energies, in HSE06's gap of 1.5 eV, has (+1/−1) at 0.29 eV. That puts (+1/−1) 1.25 eV below HSE06's conduction-band bottom.", "At a charge of −1, it has 3 S at 2.87 to 2.95 Å and 4 Se at 3.01 to 3.37 Å, where Bi had 3 S at 2.70 to 2.93 Å and 4 Se at 2.87 to 3.42 Å. At a charge of +1, it has 3 S at 2.81 to 2.98 Å and 4 Se at 2.88 to 3.27 Å, where Bi had 3 S at 2.70 to 2.93 Å and 4 Se at 2.87 to 3.42 Å, and lies 0.5 Å off the site, and 2 S atoms have moved 0.7 to 0.8 Å off their sites, and two S have formed a bond of 2.10 Å. At a charge of +3, it has 2 S at 2.58 to 2.81 Å and 4 Se at 2.71 to 3.23 Å, where Bi had 3 S at 2.70 to 2.93 Å and 4 Se at 2.87 to 3.42 Å (of which 1 S is now 3.54 Å away), and lies 0.7 Å off the site, and one S atom has moved 1.5 Å off its site, and two S have formed a bond of 2.05 Å.", "At a charge of +3 a carrier has a wide orbital, which in so small a cell gains up to 0.11 eV too much by exchange with itself, so it may be bound that much less.", "Spin–orbit coupling is left out, and could move a level in the 6p shell of Pb by half an eV or more, though hardly one in its 6s shell. That near the valence-band top, and at so high a charge, (+3/+1) may not lie in the gap at all, given the error of the correction for the cell's size.", "The remaining notes are on the crystal's structure and ground state.", "The crystal lies 9 meV per atom above another structure of this formula, one built by analogy with a form of Bi₂Te₂S, in space group R-3m.", "The ground state's band edges weren't searched for again with spin–orbit coupling, so its gap with that may be too wide."]}, "run_times": {"this_property": ["Our DFT code, r²SCAN DFPT permittivity and Born charges with their ground state (20 atoms, 40 k-points, further k-points of its own for the field's response): 9.6 min on 4 vCPUs (Intel Xeon 6975P-C).", "Our DFT code, RPA@r²SCAN dielectric matrix at one q-point with its ground state (20 atoms, 2 k-points, 2,256 empty bands, 100 eV screening cutoff): 1.8 min on 16 vCPUs (AMD EPYC).", "Our DFT code, DD-RSH-CAM single point (20 atoms, 32 k-points): 3.0 min on 32 vCPUs (AMD EPYC).", "Our DFT code, DD-RSH-CAM's screened stand-in single point with band energies (20 atoms, 32 k-points, bands at 4 k-points): 4.1 min on 32 vCPUs (AMD EPYC).", "Our DFT code, r²SCAN single point, 2 runs (20 atoms): 18 s (20 k-points) and 24 s (84 k-points) on 4 vCPUs.", "Our DFT code, r²SCAN single point with band energies, 3 runs (20 atoms, 20 k-points): from 26 s (bands at 24 k-points) to 33 s (bands at 18 k-points) on 4 vCPUs (Intel Xeon), summing to 91 s.", "Our DFT code, HSE06 single point with band energies (20 atoms, 32 k-points, bands at 4 k-points): 3.4 min on 32 vCPUs (AMD EPYC).", "Our DFT code, r²SCAN single point with band energies (20 atoms, 63 k-points, bands at 4 k-points): 36 s on 4 vCPUs (AMD EPYC).", "Our DFT code, r²SCAN DFPT Γ-point phonons, permittivity and Born charges with their ground state (20 atoms, 40 k-points, further k-points of its own for the field's response): 3.8 min on 16 vCPUs (AMD EPYC).", "pydefect, finite-size charge corrections, 22 runs: 2 to 4 s each on 4 vCPUs, summing to 76 s.", "Its runs, timed or not, include those on the perfect crystal, and the semilocal search for the defect's structures."]}}